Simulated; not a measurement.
{"formula": "AuZn6Ga12", "space_group": "R-3", "property": "electric field gradients and quadrupole couplings", "method": {"name": "r²SCAN", "program": "dft", "known_error": "These runs use's own PAW data, which differ from the ground state's."}, "notes": ["The gradients are for atoms at rest. Vzz is the tensor's principal value of largest size. A coupling is the size of eQVzz/h, for the isotope's tabulated quadrupole moment Q (Stone, IAEA, INDC(NDS)-0833, 2021). A site's number counts its element's sites in the structure's order.", "Spin–orbit coupling is left out, which can move the gradients at and beside Au. In our tests it moved some heavy elements' by next to nothing, and Bi's in Bi₂Se₃ by over half."], "caution": "Some of these results are doubtful; see the notes after them.", "values": {"sites": {"Au": {"Vzz_1e21_V_per_m2": 25.5, "asymmetry": 0.0, "Vzz_axis": "along c", "isotope": "197Au", "quadrupole_coupling_size_MHz": 337, "highest_NQR_line_MHz": 169}, "Zn": {"Vzz_1e21_V_per_m2": 3.47, "asymmetry": 0.64, "isotope": "67Zn", "quadrupole_coupling_size_MHz": 10.2, "highest_NQR_line_MHz": 2.88}, "Ga1": {"Vzz_1e21_V_per_m2": -4.72, "asymmetry": 0.12, "isotope": "69Ga", "quadrupole_coupling_size_MHz": 19.5, "highest_NQR_line_MHz": 9.77}, "Ga2": {"Vzz_1e21_V_per_m2": 3.88, "asymmetry": 0.88, "isotope": "69Ga", "quadrupole_coupling_size_MHz": 16.0, "highest_NQR_line_MHz": 8.98}}}, "structure": {"cell": {"a": 10.695, "c": 10.161}, "sites": [["Au", "3a", 0, 0, 0], ["Zn", "18f", 0.0329, 0.1582, 0.6881], ["Ga", "18f", 0.057, 0.2663, 0.4333], ["Ga", "18f", 0.0615, 0.2598, 0.9279]], "relaxed_in": "r²SCAN", "starting_structure": "a calculated one from the Alexandria database"}, "ground_state": {"method": "r²SCAN", "program": "dft", "energy_above_hull_meV_per_atom": 70, "magnetic_order": "none"}, "notes_on_the_results": {"notes": ["By Löwdin's projections in the DFT code, Au's d orbitals hold 9.56 electrons, and dxy + dx²−y² − (dxz + dyz)/2 − dz² is −0.17, with z along the axis of Vzz. These counts move charge from anions to cations, so they compare only between sites with like neighbours, and to about 0.03 electron. A positive imbalance makes Vzz more positive, but uneven p orbitals, which aren't counted, often outweigh it.", "The gradient at Au is less sure than the known error says. Those of linear gold(I) were 11 to 38% too small, and those of square-planar gold(III) up to 1.9 mm/s off, most of all where the measured one is near zero.", "At Zn, Ga1 and Ga2, a coarser mesh of k-points may change the gradient by up to a quarter, or by 0.04 × 10²¹ V/m² where it is small.", "Where the asymmetry is near 1, Vzz's sign and axis say little."]}, "run_times": {"this_property": ["r²SCAN single point with electric field gradients (19 atoms, 540 k-points): 75 s on 4 vCPUs (Intel Xeon).", "r²SCAN single point with electric field gradients on a coarser k-mesh as a check (19 atoms, 275 k-points): 62 s on 4 vCPUs (Intel Xeon).", "r²SCAN single point (19 atoms, 275 k-points): 28 s on 16 vCPUs (Intel Xeon).", "Together these used 17 vCPU-minutes."]}}